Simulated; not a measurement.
{"formula": "Cs4GaCl5", "space_group": "I4", "property": "refractive index and optical absorption", "method": {"name": "r²SCAN+rVV10 by independent particles, moved to HSE06's gap, without excitons, local fields, phonons or spin–orbit coupling", "program": "dft", "known_error": "In our tests on 54 crystals with direct gaps over 1.2 eV, it missed the refractive index measured below the gap by 3% on average, while Abbe numbers were about a quarter too high, and absorption near the edge was often only half the measured."}, "notes": ["The onsets rest on HSE06's gap, which is too narrow in such halides, and leave out excitons, which lower a real edge and so take back part of that error. In our tests on five, that gap lay from 1.5 eV under the measured edge of absorption to 0.3 above it.", "Coordinates of k are in the reciprocal axes of the conventional cell.", "The remaining notes are on the crystal's structure and ground state.", "The gap of a halide in r²SCAN+rVV10 is typically 25 to 35% too narrow, by our tests."], "values": {"refractive_index_at_long_wavelengths": 1.69, "electronic_permittivity": 2.86, "refractive_index_at_589_nm": 1.72, "refractive_index_at_589_nm_by_polarisation": {"across c": 1.72, "along c": 1.73}, "birefringence_at_long_wavelengths": 0.005, "birefringence_at_589_nm": 0.006, "abbe_number": 28, "onset_of_direct_absorption_at_1_per_μm_eV": 4.84, "onset_above_band_gap_eV": 0.04, "onset_of_direct_absorption_at_10_per_μm_eV": 4.84, "direct_absorption_at_589_nm_per_μm": 0, "efficiency_of_an_ideal_solar_cell_0.5_μm_thick_by_direct_absorption_percent": 0.0}, "structure": {"cell": {"a": 10.51, "c": 6.867}, "sites": [["Cs", "8c", 0.0932, 0.2917, 0], ["Ga", "2a", 0, 0, 0.5329], ["Cl", "2a", 0, 0, 0.1756], ["Cl", "8c", 0.0904, 0.2827, 0.5018]], "relaxed_in": "r²SCAN+rVV10", "starting_structure": "a calculated one from the Alexandria database"}, "ground_state": {"method": "r²SCAN+rVV10", "program": "dft", "energy_above_hull_meV_per_atom": 106, "magnetic_order": "none"}, "notes_on_the_results": {"notes": ["Every transition is moved up by 0.57 eV, which makes the least direct gap 4.84 eV, as in HSE06. The band gap in HSE06 is 4.80 eV, and without phonons nothing is absorbed between the two.", "The transition across r²SCAN+rVV10's least direct gap, at a point near k = (0.25, 0, 0.5), is allowed: its Kane energy 2|p|²/m is 2.36 eV, as a mean over polarisations (0.11 across c and 6.9 along c).", "Up to 12 eV, the mean ε₂, smoothed by 0.1 eV, has peaks of 3.5 at 5.3 eV, 3.1 at 6.7 eV, 1.9 at 7.7 eV and 2.9 at 10.2 eV."]}, "run_times": {"this_property": ["HSE06 single point with band energies (10 atoms, 3×3×3 k-mesh, bands at 6 k-points): 25 s on 16 vCPUs (Intel Xeon).", "r²SCAN+rVV10 single point with independent-particle optics (10 atoms, 45 k-points, 106 bands, k·p interpolation between the k-points): 73 s on 4 vCPUs (Intel Xeon).", "r²SCAN+rVV10 single point with independent-particle optics (10 atoms, 45 k-points, 1 k-point for the optics, 30 empty bands): 68 s on 4 vCPUs (Intel Xeon).", "Together these used 16 vCPU-minutes."]}}